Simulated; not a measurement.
{"material": "amorphous HfSiO₄", "defect": "V in place of Hf", "method": "These results are calculated by density functional theory, in the hybrid HSE06 unless a key names another functional. The film is modelled by 6 periodic cells, with no surface, which were chosen from 8 for a low energy, a wide gap and few dangling bonds. First the learned potential PET-MAD-S 1.6 quenched them from the melt at about 70 K/ps, with springs to keep hot anions from pairing. r²SCAN then aged each by keeping whichever of over 100 local disturbances lowered it, and r²SCAN+rVV10 relaxed it to zero stress. Plain r²SCAN then relaxed its atoms once more. Each site is a random Hf atom of a cell. The film only relaxes about the defect, and isn't melted or annealed with it, so an impurity that was there during growth may be bonded otherwise. Our plane-wave PAW DFT code relaxed each charge at fixed volume and spin, first in r²SCAN (500 eV) from distorted starts and from the neighbouring charges' structures, and then in HSE06 (450 eV) from the best of those, at Γ. Spin–orbit coupling and zero-point motion are left out. Charged cells have Kumagai and Oba's correction, and vertical levels that of Gake et al., both in our own code, with the film's dielectric constants from perturbation theory in r²SCAN, at Γ in one to three of its cells.", "known_error": "In our tests, mostly on vacancies, H and main-group guests in oxides and nitrides, a site's thermodynamic level in HSE06 moved by 0.05 eV in VASP at the same structures (root mean square), by 0.2 in a cell four times as large, and by 0.2 with 60% more starts, which moved a mean of six sites by 0.1. Most hardly moved, and a few by 1 eV or more. Those starts moved HSE06's vertical levels by 0.4 eV, and formation energies in both HSE06 and r²SCAN by 0.2, apart from two sites in Si₃N₄. Where we compared them, HSE06's gaps of such cells lay from about 1.5 eV under measured ones (SiO₂ and AlN) to about 1 over (Nb₂O₅), so whether a level near an edge is in a real film's gap isn't settled.", "check_against_measurements": "In HSE06, eleven vertical levels in amorphous oxides were 0.9 eV from measured absorption, photoemission and detrapping energies (root mean square), which misses our bar of 0.6, though an absorption also has the attraction that these leave out. The error in a change was 1.2 eV, against 2.1 for predicting none. HSE06's thermodynamic levels in two silicate glasses failed against redox potentials in melts: under 80% of pairs were in order, and changes were worse than predicting none. A melt compensates each charge and these cells don't, and the errors follow the defect's charge, by about 1 eV for each unit.", "definitions": "A level is the Fermi level at which two relaxed charges are equal in energy, whatever barrier lies between them. A vertical level keeps the atoms of its first charge, and has no attraction between electron and hole. Each method's edges are its own highest filled and lowest empty levels of the same cell with nothing added. They can be tail states, and they and the film's own traps can lie on the miscoordinated atoms that a fast quench leaves. U is the level at which a charge gains an electron less that at which it loses one. It is given only at sites where every carrier is on or beside the defect, and the spin on the V changes in both steps with no bond between anions made or broken, so its mean needn't be the difference of the mean levels. A carrier counts as spread if under about half of it lies in a sphere of 15 atoms' volume. So small a cell can't hold a shallow, hydrogen-like state. A state with no unpaired electron is spin-restricted. Each method has its own state of each charge, which is the lowest that it found, except that one with a spread carrier has to be 0.7 eV lower to count, and one with a carrier trapped elsewhere 0.5 eV. Charges that weren't tried can be lower, as the film itself can trap further carriers. A bond is any contact within 0.45 Å of the covalent radii's sum that no third atom bridges at over 80°. Formation energies have the Fermi level at the method's own valence edge, and exchange atoms with bcc V and hcp Hf. They leave out what the glass itself gained, where undoing the defect shows a gain. If the V held all the change, its formal valence would be the charge plus 4. An atom's spin or share is that in its Voronoi cell.", "charges_tried": ["+1", "0", "−1", "−2"], "site": "4 of 6", "place_angstrom": [7.97, 11.83, 8.65], "bonds_of_the_Hf_that_was_there_in_r2scan": "O at 2.02, O at 2.08, O at 2.12, O at 2.16, O at 2.19, O at 2.23, O at 2.31 Å", "the_host_cells_atoms_by_number_of_bonds_in_r2scan": {"Hf": {"5": 4, "6": 9, "7": 5}, "O": {"2": 37, "3": 33, "4": 2}, "Si": {"4": 18}}, "structure_before_relaxing_made_from_the_r2scan_host": {"lattice_angstrom": [[11.671, 0.136, -0.065], [0.136, 11.793, 0.113], [-0.066, 0.114, 11.023]], "positions_angstrom": {"Hf1": [11.41, 11.2, 8.56], "Hf2": [4.65, 9.94, 5.41], "Hf3": [6.62, 8.73, 2.95], "Hf4": [5.67, 0.86, 3.98], "Hf5": [9.27, 8.8, 1.05], "Hf6": [10.23, 3.2, 1.16], "Hf7": [3.83, 8.27, 1.97], "Hf8": [5.29, 6.45, 5.55], "Hf9": [5.61, 5.52, 9.22], "Hf10": [6.31, 8.98, 8.08], "Hf11": [10.28, 2.3, 8.36], "Hf12": [6.39, 11.01, 0.47], "Hf13": [8.24, 10.66, 5.15], "Hf14": [5.71, 2.35, 0.66], "Hf15": [9.15, 7.39, 5.7], "Hf16": [7.79, 4.68, 6.71], "Hf17": [9.25, 2.15, 4.93], "O18": [7.54, 10.64, 6.95], "O19": [0.67, 1.09, 8.43], "O20": [11.48, 3.58, 7.49], "O21": [1.17, 6.86, 9.68], "O22": [1.81, 2.32, 6.34], "O23": [0.93, 4.69, 5.54], "O24": [10.71, 7.82, 8.32], "O25": [3.38, 10.98, 4.02], "O26": [9.76, 3.53, 10.1], "O27": [8.96, 8.13, 10.3], "O28": [9.8, 1.26, 1.34], "O29": [9.29, 5.88, 3.7], "O30": [0.27, 10.84, 6.74], "O31": [4.72, 10.29, 7.57], "O32": [9.98, 5.2, 1.3], "O33": [6.14, 0.87, 2.03], "O34": [3.28, 0.73, 7.89], "O35": [2.2, 9.01, 2.75], "O36": [5.1, 0.8, 10.74], "O37": [0.75, 9.47, 9.25], "O38": [7.55, 3.04, 0.27], "O39": [1.28, 7.79, 7.23], "O40": [2.63, 3.85, 2.88], "O41": [7.49, 4.55, 8.91], "O42": [5.82, 8.44, 6.19], "O43": [0.48, 3.04, 1.47], "O44": [7.77, 3.82, 4.8], "O45": [8.24, 8.19, 7.69], "O46": [6.71, 10.28, 9.63], "O47": [8.19, 11.91, 10.83], "O48": [2.85, 3.02, 0.34], "O49": [10.01, 11.86, 4.85], "O50": [3.21, 7.4, 0.32], "O51": [4.95, 3.49, 9.88], "O52": [6.02, 0.78, 8.04], "O53": [11.15, 2.63, 5.03], "O54": [9.58, 10.19, 8.83], "O55": [1.72, 5.28, 0.78], "O56": [2.62, 9.2, 5.48], "O57": [9.0, 2.96, 6.75], "O58": [11.02, 7.04, 5.2], "O59": [4.76, 8.36, 3.94], "O60": [8.16, 2.05, 8.95], "O61": [5.77, 5.23, 7.15], "O62": [3.35, 5.34, 9.81], "O63": [4.64, 2.51, 4.15], "O64": [10.49, 0.72, 9.95], "O65": [5.55, 7.44, 8.97], "O66": [5.17, 9.63, 1.46], "O67": [9.67, 0.57, 7.51], "O68": [6.45, 5.68, 0.0], "O69": [5.45, 6.95, 2.13], "O70": [7.2, 4.95, 2.42], "O71": [1.85, 6.92, 4.72], "O72": [10.32, 10.45, 0.78], "O73": [4.59, 5.15, 4.21], "O74": [0.56, 10.4, 4.23], "O75": [7.75, 9.99, 1.79], "O76": [9.26, 3.27, 3.03], "O77": [0.17, 5.55, 3.18], "O78": [9.28, 5.81, 6.89], "O79": [6.27, 10.54, 4.17], "O80": [7.31, 6.32, 5.37], "O81": [7.77, 7.42, 1.72], "O82": [2.49, 3.04, 8.75], "O83": [10.49, 7.73, 2.14], "O84": [10.0, 9.55, 5.61], "O85": [8.04, 8.71, 4.37], "O86": [7.51, 0.94, 4.7], "O87": [4.97, 3.69, 1.9], "O88": [4.8, 0.22, 5.76], "O89": [3.67, 6.99, 6.59], "Si90": [9.37, 8.56, 8.81], "Si91": [6.72, 6.18, 1.47], "Si92": [3.33, 3.66, 9.94], "Si93": [0.61, 7.98, 8.66], "Si94": [10.43, 6.18, 2.49], "Si95": [9.82, 11.92, 0.34], "Si96": [11.12, 10.73, 5.34], "Si97": [4.7, 0.16, 7.4], "Si98": [4.22, 3.85, 3.33], "Si99": [2.11, 9.98, 4.02], "Si100": [0.49, 3.26, 6.1], "Si101": [2.05, 1.76, 7.84], "Si102": [0.53, 5.99, 4.7], "Si103": [2.3, 6.34, 10.68], "Si104": [8.12, 3.38, 9.85], "Si105": [1.89, 3.8, 1.45], "Si106": [8.33, 4.56, 3.47], "Si107": [2.34, 7.66, 6.06], "V108": [7.97, 11.83, 8.65]}}, "gap_in_hse06_ev": 5.93, "gap_in_r2scan_ev": 4.77, "levels": [{"charges": "+1/0", "above_valence_edge_in_hse06_ev": 1.9, "below_conduction_edge_in_hse06_ev": 4.04, "above_valence_edge_in_r2scan_ev": 1.56}, {"charges": "0/−1", "above_valence_edge_in_hse06_ev": 2.66, "below_conduction_edge_in_hse06_ev": 3.27, "above_valence_edge_in_r2scan_ev": 2.18}, {"charges": "−1/−2", "above_valence_edge_in_hse06_ev": 4.67, "below_conduction_edge_in_hse06_ev": 1.27, "above_valence_edge_in_r2scan_ev": 3.92}], "vertical_levels": [{"from_charge": "+1", "to_charge": "0", "above_valence_edge_in_hse06_ev": 3.24, "below_conduction_edge_in_hse06_ev": 2.7}, {"from_charge": "0", "to_charge": "+1", "above_valence_edge_in_hse06_ev": 0.65, "below_conduction_edge_in_hse06_ev": 5.29}, {"from_charge": "0", "to_charge": "−1", "above_valence_edge_in_hse06_ev": 4.68, "below_conduction_edge_in_hse06_ev": 1.26}, {"from_charge": "−1", "to_charge": "0", "above_valence_edge_in_hse06_ev": 1.27, "below_conduction_edge_in_hse06_ev": 4.66}, {"from_charge": "−1", "to_charge": "−2", "above_valence_edge_in_hse06_ev": 5.88, "below_conduction_edge_in_hse06_ev": 0.05}, {"from_charge": "−2", "to_charge": "−1", "above_valence_edge_in_hse06_ev": 3.45, "below_conduction_edge_in_hse06_ev": 2.49}], "u_by_charge_in_hse06_ev": {"0": 0.77, "−1": 2.0}, "states_in_hse06": [{"charge": "+1", "unpaired_electrons": 0, "lowest_of_the_charges_tried_at_fermi_levels": "below 1.90 eV", "formation_energy_in_r2scan_ev": 3.12, "correction_included_in_hse06_ev": -0.06, "bonds_of_the_added_V": "O at 1.64, O at 1.73, O at 1.79, O at 1.90, O at 2.01 Å", "unpaired_electrons_tried_in_either_method": [0], "starts": {"HSE06": 1, "r²SCAN": 10}, "largest_force_ev_per_angstrom": 0.027, "relaxed_positions_of_atoms_that_moved_over_0.15_angstrom": {"Hf1": [11.5, 11.24, 8.44], "Hf8": [5.27, 6.37, 5.38], "Hf10": [6.41, 9.11, 8.22], "Hf12": [6.31, 11.11, 0.74], "Hf13": [8.06, 10.54, 5.37], "Hf14": [5.54, 2.41, 0.68], "Hf15": [9.27, 7.43, 5.53], "Hf17": [9.28, 1.93, 5.44], "O18": [7.77, 11.28, 7.6], "O19": [0.65, 1.22, 8.54], "O21": [1.15, 7.0, 9.94], "O24": [10.87, 7.82, 8.3], "O26": [9.55, 3.44, 10.07], "O27": [8.97, 8.23, 10.17], "O28": [9.75, 1.24, 1.15], "O29": [9.44, 5.86, 3.72], "O31": [4.6, 10.18, 7.67], "O32": [10.2, 5.2, 1.29], "O34": [3.0, 0.59, 7.79], "O35": [2.22, 8.87, 2.88], "O37": [0.93, 9.56, 9.14], "O38": [7.36, 2.99, 0.22], "O39": [1.68, 7.59, 7.5], "O40": [2.56, 3.63, 2.87], "O42": [6.5, 9.4, 6.22], "O43": [0.49, 2.91, 1.33], "O44": [7.95, 3.84, 4.88], "O45": [8.32, 8.38, 7.63], "O46": [6.47, 10.48, 9.71], "O47": [8.03, 11.91, 10.77], "O49": [9.88, 11.73, 4.82], "O50": [3.31, 7.29, 0.44], "O52": [5.56, 0.82, 8.22], "O53": [10.99, 2.8, 5.06], "O54": [9.87, 10.19, 8.69], "O56": [2.47, 9.32, 5.57], "O57": [8.91, 3.16, 7.07], "O58": [11.2, 7.17, 5.22], "O59": [4.92, 8.27, 4.08], "O60": [7.8, 1.89, 8.93], "O64": [10.33, 0.73, 9.74], "O67": [10.03, 0.97, 7.08], "O69": [5.51, 6.9, 2.26], "O71": [2.13, 6.84, 4.97], "O72": [10.25, 10.46, 0.6], "O73": [4.4, 5.03, 4.29], "O77": [0.37, 5.76, 3.19], "O78": [9.23, 5.97, 6.84], "O80": [7.22, 6.44, 5.25], "O82": [2.58, 3.05, 8.63], "O85": [8.17, 8.77, 4.25], "O86": [7.43, 0.84, 4.98], "O89": [4.13, 7.72, 6.43], "Si90": [9.53, 8.63, 8.71], "Si93": [0.74, 8.02, 8.75], "Si94": [10.58, 6.2, 2.48], "Si95": [9.72, 11.91, 0.15], "Si97": [4.42, 0.01, 7.4], "Si98": [4.11, 3.71, 3.39], "Si102": [0.7, 6.08, 4.75], "Si104": [7.94, 3.28, 9.8], "Si106": [8.48, 4.5, 3.49], "Si107": [2.52, 7.81, 6.19], "V108": [7.22, 12.05, 8.94]}}, {"charge": "0", "unpaired_electrons": 1, "carriers": "on or beside the defect", "lowest_of_the_charges_tried_at_fermi_levels": "above 1.90 eV and below 2.66 eV", "formation_energy_in_r2scan_ev": 4.67, "bonds_of_the_added_V": "O at 1.72, O at 1.81, O at 1.90, O at 1.99, O at 2.01 Å", "atoms_with_most_spin": [{"atom": "V108", "spin": 0.96}], "other_minima": [{"uncorrected_energy_over_this_in_hse06_ev": 0.09, "unpaired_electrons": 1}], "unpaired_electrons_tried_in_either_method": [1], "starts": {"HSE06": 2, "r²SCAN": 11}, "largest_force_ev_per_angstrom": 0.032, "relaxed_positions_of_atoms_that_moved_over_0.15_angstrom": {"Hf8": [5.29, 6.4, 5.38], "Hf10": [6.41, 9.1, 8.18], "Hf12": [6.3, 11.06, 0.63], "Hf13": [8.03, 10.54, 5.4], "Hf14": [5.52, 2.37, 0.66], "Hf15": [9.25, 7.43, 5.55], "Hf17": [9.28, 1.9, 5.41], "O18": [7.72, 11.08, 7.42], "O21": [1.14, 7.0, 9.95], "O24": [10.87, 7.84, 8.3], "O26": [9.58, 3.5, 10.1], "O28": [9.77, 1.26, 1.15], "O29": [9.44, 5.85, 3.72], "O32": [10.22, 5.22, 1.3], "O34": [3.1, 0.65, 7.8], "O35": [2.2, 8.85, 2.88], "O36": [4.94, 0.78, 10.82], "O37": [0.92, 9.56, 9.16], "O38": [7.33, 2.96, 0.18], "O39": [1.68, 7.59, 7.52], "O40": [2.58, 3.66, 2.88], "O42": [6.45, 9.23, 6.15], "O43": [0.52, 2.92, 1.35], "O44": [7.92, 3.82, 4.85], "O45": [8.33, 8.33, 7.66], "O46": [6.52, 10.39, 9.72], "O49": [9.87, 11.7, 4.81], "O50": [3.31, 7.3, 0.45], "O52": [5.71, 0.86, 8.18], "O53": [11.02, 2.73, 5.04], "O54": [9.83, 10.2, 8.74], "O56": [2.45, 9.3, 5.57], "O57": [8.94, 3.15, 6.99], "O58": [11.19, 7.17, 5.23], "O59": [4.88, 8.27, 4.07], "O60": [8.02, 1.9, 8.91], "O64": [10.38, 0.71, 9.77], "O65": [5.68, 7.47, 8.9], "O67": [10.0, 0.92, 7.08], "O69": [5.52, 6.9, 2.26], "O71": [2.11, 6.81, 4.99], "O73": [4.44, 5.04, 4.29], "O74": [0.46, 10.32, 4.14], "O77": [0.36, 5.75, 3.21], "O78": [9.23, 5.95, 6.83], "O80": [7.24, 6.42, 5.24], "O84": [9.92, 9.49, 5.73], "O85": [8.18, 8.76, 4.24], "O86": [7.45, 0.85, 4.93], "O89": [4.11, 7.7, 6.45], "Si90": [9.52, 8.63, 8.73], "Si93": [0.74, 8.02, 8.76], "Si94": [10.58, 6.21, 2.49], "Si95": [9.73, 11.91, 0.18], "Si97": [4.54, 0.07, 7.42], "Si98": [4.15, 3.72, 3.39], "Si102": [0.67, 6.06, 4.77], "Si104": [7.97, 3.26, 9.79], "Si106": [8.47, 4.5, 3.47], "Si107": [2.51, 7.79, 6.2], "V108": [7.42, 11.95, 8.87]}}, {"charge": "−1", "unpaired_electrons": 2, "carriers": "on or beside the defect", "lowest_of_the_charges_tried_at_fermi_levels": "above 2.66 eV and below 4.67 eV", "formation_energy_in_r2scan_ev": 6.85, "correction_included_in_hse06_ev": 0.31, "bonds_of_the_added_V": "O at 1.92, O at 2.02, O at 2.02, O at 2.08, O at 2.08, O at 2.40 Å", "atoms_with_most_spin": [{"atom": "V108", "spin": 1.86}], "other_minima": [{"uncorrected_energy_over_this_in_hse06_ev": 0.06, "unpaired_electrons": 2}], "unpaired_electrons_tried_in_either_method": [0, 2], "starts": {"HSE06": 2, "r²SCAN": 23}, "largest_force_ev_per_angstrom": 0.022, "relaxed_positions_of_atoms_that_moved_over_0.15_angstrom": {"Hf1": [11.43, 11.23, 8.39], "Hf17": [9.35, 1.97, 5.36], "O27": [8.89, 8.3, 10.23], "O28": [9.84, 1.23, 1.17], "O30": [0.34, 10.77, 6.61], "O44": [7.92, 3.77, 4.89], "O54": [9.61, 10.31, 8.68], "O57": [9.04, 3.14, 6.97], "O60": [8.17, 1.89, 8.93], "O64": [10.47, 0.68, 9.8], "O67": [9.94, 0.85, 7.1], "O74": [0.51, 10.21, 4.14], "O86": [7.56, 0.93, 4.84], "Si95": [9.81, 11.87, 0.2], "Si104": [8.06, 3.23, 9.8], "V108": [7.72, 11.78, 8.74]}}, {"charge": "−2", "unpaired_electrons": 3, "carriers": "on or beside the defect", "lowest_of_the_charges_tried_at_fermi_levels": "above 4.67 eV", "formation_energy_in_r2scan_ev": 10.77, "correction_included_in_hse06_ev": 0.94, "bonds_of_the_added_V": "O at 2.02, O at 2.16, O at 2.16, O at 2.19, O at 2.19, O at 2.42 Å", "atoms_with_most_spin": [{"atom": "V108", "spin": 2.67}], "other_minima": [{"uncorrected_energy_over_this_in_hse06_ev": 0.19, "unpaired_electrons": 3}], "unpaired_electrons_tried_in_either_method": [1, 3], "starts": {"HSE06": 2, "r²SCAN": 14}, "largest_force_ev_per_angstrom": 0.044, "relaxed_positions_of_atoms_that_moved_over_0.15_angstrom": {"Hf1": [11.44, 11.23, 8.4], "Hf4": [5.79, 0.99, 4.1], "Hf17": [9.39, 1.94, 5.38], "O18": [7.4, 10.61, 6.9], "O27": [8.92, 8.29, 10.24], "O28": [9.92, 1.25, 1.18], "O30": [0.34, 10.72, 6.62], "O33": [6.23, 1.04, 2.18], "O34": [3.18, 0.63, 7.82], "O36": [5.05, 0.83, 10.93], "O42": [5.68, 8.39, 6.15], "O44": [7.88, 3.76, 4.9], "O46": [6.52, 10.15, 9.68], "O49": [10.04, 11.73, 4.77], "O52": [5.84, 0.83, 8.12], "O54": [9.64, 10.28, 8.66], "O57": [9.09, 3.15, 6.94], "O59": [4.74, 8.49, 3.84], "O64": [10.47, 0.66, 9.81], "O65": [5.66, 7.37, 8.87], "O67": [10.03, 0.87, 7.08], "O74": [0.49, 10.15, 4.15], "O86": [7.59, 0.95, 4.88], "O89": [3.59, 6.85, 6.62], "Si96": [11.11, 10.58, 5.27], "V108": [7.71, 11.74, 8.76]}}]}